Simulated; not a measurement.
{"formula": "ZrPtZn2", "space_group": "Cmcm", "property": "electric field gradients and quadrupole couplings", "method": {"name": "r²SCAN", "program": "dft", "known_error": "These runs use's own PAW data, which differ from the ground state's."}, "notes": ["The gradients are for atoms at rest. Vzz is the tensor's principal value of largest size. A coupling is the size of eQVzz/h, for the isotope's tabulated quadrupole moment Q (Stone, IAEA, INDC(NDS)-0833, 2021).", "Spin–orbit coupling is left out, which can move the gradients at and beside Pt. In our tests it moved some heavy elements' by next to nothing, and Bi's in Bi₂Se₃ by over half.", "We haven't compared a gradient at Pt with measurement, so the known error doesn't cover it."], "caution": "Some of these results are doubtful; see the notes after them.", "structure": {"cell": {"a": 4.293, "b": 9.375, "c": 6.576}, "sites": [["Zr", "4c", 0, 0.0853, 0.25], ["Pt", "4c", 0, 0.7908, 0.25], ["Zn", "8f", 0, 0.3753, 0.0569]], "relaxed_in": "r²SCAN", "starting_structure": "a guess, made by putting other elements into a known structure and scaling its cell"}, "values": {"sites": {"Zr": {"Vzz_1e21_V_per_m2": 7.21, "asymmetry": 0.56, "isotope": "91Zr", "quadrupole_coupling_size_MHz": 30.7, "highest_NQR_line_MHz": 8.73}, "Pt": {"Vzz_1e21_V_per_m2": -11.8, "asymmetry": 0.2, "Vzz_axis": "along a"}, "Zn": {"Vzz_1e21_V_per_m2": 2.83, "asymmetry": 0.73, "isotope": "67Zn", "quadrupole_coupling_size_MHz": 8.34, "highest_NQR_line_MHz": 2.31}}}, "ground_state": {"method": "r²SCAN", "program": "dft", "energy_above_hull_meV_per_atom": 64, "magnetic_order": "none"}, "notes_on_the_results": {"notes": ["By Löwdin's projections in the DFT code, Pt's d orbitals hold 9.14 electrons, and dxy + dx²−y² − (dxz + dyz)/2 − dz² is −0.02, with z along the axis of Vzz. These counts move charge from anions to cations, so they compare only between sites with like neighbours, and to about 0.03 electron. A positive imbalance makes Vzz more positive, but uneven p orbitals, which aren't counted, often outweigh it.", "The gradient at Pt is what is left of large parts that cancel.", "At Zr and Zn, a coarser mesh of k-points may change the gradient by up to a quarter, or by 0.04 × 10²¹ V/m² where it is small."]}, "run_times": {"this_property": ["r²SCAN single point with electric field gradients (8 atoms, 3,240 k-points): 2.2 min on 4 vCPUs (Intel Xeon).", "r²SCAN single point with electric field gradients on a coarser k-mesh as a check (8 atoms, 1,350 k-points): 61 s on 4 vCPUs (Intel Xeon).", "r²SCAN single point (8 atoms, 800 k-points): 87 s on 4 vCPUs (Intel Xeon).", "Together these used 19 vCPU-minutes."]}}